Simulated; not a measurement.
{"formula": "Ca3Ni6Cu2Al", "space_group": "R-3m", "property": "Bader charges", "method": {"name": "r²SCAN, with Bader's analysis of the density", "program": "our DFT code", "known_error": "In our tests on over 100 crystals, our DFT code's and VASP's mean charges of an element differed by 0.01 e in the median, and by about 0.3 e at most, in perchlorates, where our DFT code's match a calculation with all the electrons."}, "notes": ["Sites are numbered by element in the order of the structure's list, and are given only where an element's atoms differ by 0.05 e or more.", "A Bader charge is not an oxidation state: in a salt it's usually smaller, and in an alloy it also counts how the atoms share the space.", "Our own script averages the atoms' charges, and gives any maximum of the density on a bond between two like atoms of a non-metal or metalloid to those atoms.", "Electrons between the atoms, as in an electride, count as an atom's unless the density has a maximum there."], "values": {"mean_charges_e": {"Ca": 1.29, "Ni": -0.76, "Cu": -0.24, "Al": 1.15}, "charges_of_unlike_sites_e": {"Ca1": 1.37, "Ca2": 1.25}, "mean_basin_volumes_Å3": {"Ca": 12.7, "Ni": 17.0, "Cu": 14.3, "Al": 10.4}}, "structure": {"cell": {"a": 5.11, "c": 23.715}, "sites": [["Ca", "3a", 0, 0, 0], ["Ca", "6c", 0, 0, 0.1375], ["Ni", "18h", 0.1649, 0.8351, 0.2507], ["Cu", "6c", 0, 0, 0.3334], ["Al", "3b", 0, 0, 0.5]], "relaxed_in": "r²SCAN", "starting_structure": "a calculated one from the Open Quantum Materials Database"}, "ground_state": {"method": "r²SCAN", "program": "our DFT code", "energy_above_hull_meV_per_atom": 37, "magnetic_order": "none"}, "run_times": {"this_property": ["Our DFT code, r²SCAN single point with Bader charges (12 atoms, 500 k-points): 49 s on 4 vCPUs (AMD EPYC)."]}}